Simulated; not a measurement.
{"material": "amorphous SiO₂/largely crystalline HfO₂ with an oxide layer of 75% Sc and 25% C", "family": "dipole layers between amorphous silica and largely crystalline hafnia", "design": {"dopant": "Sc", "codopant": "C", "share": 25}, "added_cations_1e14_per_cm2": {"C": 1.81, "Sc": 5.44}, "method": "Learned potentials made this structure. NEP89 quenched the two films, and PET-MAD relaxed them, and then, with every mass set to 25 u, melted the middle of the stack at 5000 K, held it at 3200 K for 4.5 ps, cooled it to 1400 K in 9 ps and then to 100 K, and relaxed it. r²SCAN at 500 eV (PAW, Γ point, dipole correction) then relaxed it for up to 12 steps, towards 0.12 eV/Å. Atoms tagged 0 stayed where the potentials put them, and those tagged 2 moved as one body. The undoped stacks' and crystalline oxides' values were calculated beforehand in the DFT code, with the same PAW files. A threshold shift is the vacuum step of a blank, which is the same stack with a layer of HfO₂, less this stack's. In trials with C alone, no chain of bonds joined the silica to the hafnia in 12 of 16 cells. The shift of such a cell is that of two separate faces with the oxide between them, and not of a bonded gate stack. About half of the carbon was free CO₂.", "check_against_measurements": "This method missed its check: for six elements, differences between mean shifts were 0.32 V off, where 0.25 was allowed and predicting no change gives 0.44. That supports a large change's direction, and not its size. The other quantities are unchecked. No measured shift was compared for C. Measured with Sc alone, in other stacks: −0.05 V for a whole film of its oxide, with fixed charge taken out (Adachi et al., ECS Transactions 11(4), 157, 2007).", "limits": "There is no silicon channel, gate metal or fixed charge, and the layer was put at the interface by hand. The potentials have no explicit long-range electrostatics. PET-MAD's energies favour large dipoles more than r²SCAN's do, so it probably exaggerates differences between layers. The slab's free faces can set its gap. The melt's height is fixed by an assumed volume for each oxide, which the added thickness mostly repeats.", "note": "This is one small glass. Its step scatters from glass to glass by 0.6 to 1.2 V, depending on the layer, so only the mean of many is a prediction. A state's shares are as the DFT code divides it among the atoms, and another division would give other shares.", "zero_of_the_shifts": "The blank only adds HfO₂ to HfO₂, which should shift nothing, yet its vacuum step lies 0.26 ± 0.05 V from that of the stack with no layer, for an unknown cause. So the zero of these shifts is unsure by about that much, and those from the blank were mostly more negative than the measured ones. This layer's mean shift is negative from the blank and positive from the stack with no layer, so the calculation doesn't show which way it moves a threshold.", "threshold_shift_of_all_cells_V": {"mean": -0.112, "standard_error": 0.085, "cells": 128, "mean_from_the_stack_with_no_layer": 0.152}, "r2SCAN": {"vacuum_step_hafnia_less_silica_eV": -1.223, "slab_gap_eV": 4.102, "highest_filled_state_shares": {"O": 0.95, "Si": 0.0, "Hf": 0.04, "C": 0.0, "Sc": 0.01}, "lowest_empty_state_shares": {"O": 0.4, "Si": 0.0, "Hf": 0.58, "C": 0.0, "Sc": 0.02}, "threshold_shift_V": -0.321, "largest_force_left_eV_per_angstrom": 0.076, "dopants": {"C": {"effective_coordination_number": 2.92, "oxygen_bond_angstrom": 1.279, "share_of_its_oxygens_on_Si": 0.0, "share_of_its_oxygens_on_Hf": 0.5}, "Sc": {"effective_coordination_number": 5.09, "oxygen_bond_angstrom": 2.09, "share_of_its_oxygens_on_Si": 0.36, "share_of_its_oxygens_on_Hf": 0.6}}, "Si_O_Si_bridges": 43, "oxygens_on_one_Si": 10, "O_O_bonds": 0}, "structure_from_the_learned_potentials": {"cell_angstrom": [10.5, 10.5, 29.0], "elements": "O Si Si Si O O O Si O O O O O O O Si O O Si Si O O Si O O Si O O Si O Si O Si O Si O O O Si O O O O O Si Si O O O Si O O O O Si O O Si O O O O O Si O Si O Si Si Si O O O O O Hf O Hf O O Hf Hf Hf Hf Hf O O O Hf O O O O Hf O Hf O O O O O O O O O O O O O Hf O Hf Hf O Hf Hf O O O O Hf Hf O O O Hf O O Hf O Hf Hf Hf O O O Hf O O O O Hf O O O O C O Sc Sc Sc Sc Sc O O O O O Sc O O C O O O", "tags": "111010100110101011000100100011101000011111101111011010101000010100111010111121111111212121222221221212221222122122211111211122211122221122122121111111111111111111111", "positions_angstrom": [[9.477, 0.848, 14.653], [6.482, 9.734, 10.32], [1.122, 10.128, 10.859], [6.634, 8.382, 7.384], [6.136, 2.369, 14.342], [3.826, 2.789, 8.699], [7.576, 0.406, 10.47], [9.465, 2.589, 8.152], [0.504, 2.255, 7.688], [10.13, 0.003, 11.42], [0.901, 8.712, 10.127], [0.215, 10.23, 7.646], [6.874, 8.668, 11.46], [9.564, 5.928, 5.965], [4.991, 10.265, 10.727], [0.152, 10.073, 6.01], [9.962, 4.198, 10.938], [6.695, 6.199, 10.973], [8.408, 1.641, 5.715], [4.251, 2.934, 7.16], [5.741, 6.997, 7.386], [2.469, 10.169, 11.767], [5.97, 5.375, 7.307], [7.142, 5.053, 6.243], [7.338, 3.735, 10.953], [5.689, 0.572, 5.977], [8.088, 7.968, 6.841], [10.138, 7.206, 8.275], [8.711, 3.634, 11.797], [1.185, 4.981, 12.727], [6.274, 4.778, 10.349], [8.391, 1.663, 7.35], [3.595, 3.274, 10.224], [6.766, 9.087, 8.826], [2.854, 0.858, 6.023], [1.548, 0.157, 5.351], [4.211, 0.313, 5.307], [1.39, 0.848, 9.832], [10.494, 7.397, 9.836], [0.967, 3.389, 14.848], [4.743, 4.35, 10.668], [7.561, 8.502, 15.338], [2.135, 3.928, 10.47], [4.683, 4.481, 6.86], [7.782, 7.055, 14.619], [4.95, 6.406, 15.011], [4.763, 7.991, 14.916], [9.384, 2.012, 9.665], [3.076, 2.492, 6.098], [4.734, 1.593, 14.631], [0.946, 6.203, 10.325], [6.43, 4.784, 8.743], [9.086, 7.403, 10.647], [9.149, 4.119, 7.756], [7.726, 7.317, 11.517], [2.651, 0.53, 7.633], [4.23, 5.51, 13.915], [9.586, 7.378, 6.742], [9.504, 0.503, 5.317], [8.792, 3.213, 5.316], [6.974, 1.133, 5.126], [3.682, 1.999, 11.19], [6.045, 9.573, 6.472], [3.91, 0.497, 11.747], [5.433, 1.809, 7.014], [8.686, 4.574, 6.262], [8.78, 2.034, 12.169], [8.98, 1.034, 10.903], [0.954, 4.818, 11.137], [1.196, 0.878, 8.267], [3.476, 2.64, 15.001], [10.424, 8.464, 5.844], [8.636, 7.71, 20.278], [2.369, 8.381, 17.586], [5.183, 4.928, 19.73], [6.366, 9.297, 19.618], [10.19, 1.23, 22.058], [3.066, 4.526, 19.807], [5.132, 7.691, 20.248], [8.407, 2.658, 20.238], [1.725, 2.816, 16.585], [10.245, 6.652, 19.646], [9.814, 10.048, 20.022], [3.195, 1.166, 19.574], [6.69, 5.01, 23.447], [1.135, 5.044, 19.951], [4.941, 8.962, 23.811], [6.891, 4.451, 17.942], [4.941, 7.594, 22.341], [3.366, 6.408, 18.922], [3.185, 3.759, 21.861], [6.69, 6.477, 22.052], [10.193, 3.759, 21.864], [10.189, 5.008, 23.45], [3.188, 1.23, 22.056], [10.315, 3.204, 19.575], [4.937, 3.712, 23.812], [1.442, 8.958, 23.813], [7.701, 6.857, 17.703], [10.189, 6.478, 22.056], [4.704, 2.489, 20.17], [1.442, 3.711, 23.824], [1.439, 0.901, 23.873], [8.44, 0.904, 23.872], [0.099, 6.454, 17.61], [8.436, 6.156, 23.87], [6.697, 3.757, 21.864], [4.941, 0.902, 23.865], [7.729, 1.548, 16.578], [4.94, 2.343, 22.34], [6.697, 9.006, 21.858], [8.76, 5.082, 17.309], [1.439, 7.593, 22.338], [1.438, 6.155, 23.871], [8.44, 7.595, 22.339], [2.199, 6.325, 17.164], [4.931, 0.488, 15.792], [1.772, 2.559, 20.205], [9.139, 4.954, 19.323], [1.427, 7.653, 20.278], [10.19, 10.255, 23.444], [3.217, 8.411, 19.538], [0.085, 3.525, 17.619], [1.929, 10.094, 19.632], [3.191, 6.479, 22.056], [6.692, 10.258, 23.443], [10.192, 9.007, 21.857], [4.582, 10.179, 19.669], [6.568, 3.34, 19.614], [5.449, 8.304, 17.927], [1.439, 2.346, 22.347], [8.442, 2.347, 22.345], [3.189, 10.254, 23.443], [8.445, 3.713, 23.822], [7.968, 10.388, 20.095], [10.113, 8.907, 18.426], [3.189, 5.007, 23.448], [6.693, 1.229, 22.053], [10.374, 1.128, 18.98], [4.941, 6.155, 23.874], [8.443, 8.961, 23.814], [5.648, 6.266, 18.251], [3.189, 9.006, 21.856], [6.496, 1.62, 18.436], [2.621, 1.296, 17.708], [8.158, 7.097, 13.054], [7.146, 0.991, 17.521], [4.472, 6.014, 16.582], [2.685, 4.388, 14.041], [9.031, 8.174, 16.823], [10.267, 4.898, 14.446], [1.191, 10.135, 17.652], [8.041, 2.483, 14.666], [9.149, 6.53, 15.415], [8.858, 3.95, 15.711], [1.782, 5.727, 15.363], [2.693, 4.205, 17.799], [4.384, 0.692, 13.265], [5.706, 9.246, 16.082], [6.566, 6.055, 14.955], [7.137, 10.165, 17.624], [10.256, 0.343, 15.464], [8.718, 4.238, 13.273], [0.733, 0.986, 16.061], [10.242, 9.6, 15.861]]}, "structure_after_r2SCAN": {"cell_angstrom": [10.5, 10.5, 29.0], "elements": "O Si Si Si O O O Si O O O O O O O Si O O Si Si O O Si O O Si O O Si O Si O Si O Si O O O Si O O O O O Si Si O O O Si O O O O Si O O Si O O O O O Si O Si O Si Si Si O O O O O Hf O Hf O O Hf Hf Hf Hf Hf O O O Hf O O O O Hf O Hf O O O O O O O O O O O O O Hf O Hf Hf O Hf Hf O O O O Hf Hf O O O Hf O O Hf O Hf Hf Hf O O O Hf O O O O Hf O O O O C O Sc Sc Sc Sc Sc O O O O O Sc O O C O O O", "tags": "111010100110101011000100100011101000011111101111011010101000010100111010111121111111212121222221221212221222122122211111211122211122221122122121111111111111111111111", "positions_angstrom": [[9.739, 0.613, 14.548], [6.469, 9.727, 10.314], [1.102, 10.118, 10.86], [6.634, 8.382, 7.384], [6.349, 2.141, 14.308], [3.826, 2.789, 8.699], [7.525, 0.436, 10.47], [9.465, 2.589, 8.152], [0.504, 2.255, 7.688], [10.096, -0.015, 11.387], [0.892, 8.703, 10.126], [0.215, 10.23, 7.646], [6.9, 8.692, 11.472], [9.564, 5.928, 5.965], [4.955, 10.228, 10.667], [0.152, 10.073, 6.01], [10.035, 4.136, 10.934], [6.631, 6.246, 10.927], [8.408, 1.641, 5.715], [4.251, 2.934, 7.16], [5.741, 6.997, 7.386], [2.449, 10.159, 11.773], [5.97, 5.375, 7.307], [7.142, 5.053, 6.243], [7.405, 3.803, 10.977], [5.689, 0.572, 5.977], [8.088, 7.968, 6.841], [10.138, 7.206, 8.275], [8.772, 3.633, 11.814], [1.328, 4.865, 12.706], [6.293, 4.783, 10.351], [8.391, 1.663, 7.35], [3.62, 3.248, 10.224], [6.766, 9.087, 8.826], [2.854, 0.858, 6.023], [1.548, 0.157, 5.351], [4.211, 0.313, 5.307], [1.382, 0.833, 9.831], [10.483, 7.39, 9.836], [1.221, 3.115, 14.74], [4.789, 4.283, 10.692], [7.765, 8.224, 15.327], [2.173, 3.938, 10.39], [4.683, 4.481, 6.86], [7.982, 6.799, 14.568], [5.192, 6.094, 14.97], [5.009, 7.681, 14.858], [9.364, 2.006, 9.66], [3.076, 2.492, 6.098], [4.945, 1.379, 14.602], [0.931, 6.207, 10.372], [6.43, 4.784, 8.743], [9.055, 7.403, 10.6], [9.149, 4.119, 7.756], [7.712, 7.309, 11.49], [2.651, 0.53, 7.633], [4.466, 5.21, 13.865], [9.586, 7.378, 6.742], [9.504, 0.503, 5.317], [8.792, 3.213, 5.316], [6.974, 1.133, 5.126], [3.655, 1.977, 11.212], [6.045, 9.573, 6.472], [3.91, 0.452, 11.723], [5.433, 1.809, 7.014], [8.686, 4.574, 6.262], [8.786, 2.018, 12.169], [8.95, 1.024, 10.886], [1.01, 4.788, 11.126], [1.196, 0.878, 8.267], [3.712, 2.427, 15.022], [10.424, 8.464, 5.844], [8.948, 7.377, 20.196], [2.652, 8.06, 17.5], [5.471, 4.599, 19.661], [6.672, 8.976, 19.534], [10.502, 0.891, 21.967], [3.366, 4.197, 19.732], [5.462, 7.347, 20.147], [8.704, 2.326, 20.144], [2.0, 2.52, 16.479], [10.549, 6.317, 19.579], [10.142, 9.735, 19.938], [3.496, 0.844, 19.46], [7.002, 4.67, 23.356], [1.437, 4.722, 19.873], [5.254, 8.622, 23.72], [7.178, 4.149, 17.881], [5.254, 7.254, 22.25], [3.663, 6.087, 18.86], [3.498, 3.42, 21.77], [7.002, 6.138, 21.961], [10.506, 3.419, 21.773], [10.502, 4.668, 23.359], [3.5, 0.89, 21.965], [10.615, 2.875, 19.489], [5.25, 3.373, 23.72], [1.755, 8.619, 23.722], [7.978, 6.576, 17.663], [10.501, 6.138, 21.966], [4.997, 2.164, 20.076], [1.754, 3.372, 23.732], [1.752, 0.561, 23.782], [8.752, 0.565, 23.781], [0.365, 6.141, 17.538], [8.749, 5.817, 23.779], [7.009, 3.417, 21.773], [5.253, 0.563, 23.774], [8.001, 1.204, 16.48], [5.253, 2.004, 22.249], [7.01, 8.667, 21.767], [9.028, 4.785, 17.27], [1.752, 7.253, 22.247], [1.751, 5.815, 23.78], [8.753, 7.256, 22.248], [2.473, 5.995, 17.11], [5.153, 0.222, 15.705], [2.081, 2.229, 20.116], [9.424, 4.632, 19.27], [1.726, 7.338, 20.187], [10.502, 9.916, 23.353], [3.521, 8.093, 19.442], [0.361, 3.235, 17.545], [2.229, 9.778, 19.527], [3.504, 6.139, 21.965], [7.005, 9.919, 23.352], [10.504, 8.668, 21.766], [4.881, 9.851, 19.593], [6.864, 3.023, 19.534], [5.681, 7.991, 17.84], [1.752, 2.006, 22.256], [8.754, 2.008, 22.254], [3.502, 9.915, 23.352], [8.758, 3.373, 23.731], [8.29, 10.046, 20.003], [10.413, 8.626, 18.321], [3.501, 4.668, 23.357], [7.006, 0.89, 21.962], [10.678, 0.824, 18.911], [5.254, 5.816, 23.782], [8.756, 8.622, 23.723], [5.918, 5.963, 18.196], [3.502, 8.667, 21.765], [6.771, 1.319, 18.34], [2.89, 0.983, 17.605], [8.194, 6.976, 12.986], [7.412, 0.672, 17.434], [4.716, 5.699, 16.53], [2.896, 4.116, 13.928], [9.27, 7.909, 16.764], [10.521, 4.67, 14.429], [1.488, 9.818, 17.536], [8.266, 2.24, 14.602], [9.386, 6.301, 15.309], [9.138, 3.656, 15.67], [2.039, 5.412, 15.314], [2.953, 3.892, 17.726], [4.482, 0.59, 13.206], [5.918, 8.962, 16.019], [6.812, 5.754, 14.941], [7.384, 9.847, 17.554], [10.496, 0.077, 15.366], [8.873, 4.196, 13.294], [0.971, 0.707, 15.985], [10.46, 9.331, 15.737]]}, "run_times": ["melt and quench of 2 cells with the learned potential PET-MAD, 64 runs (165 atoms): 2,082 to 5,912 s each on 4 vCPUs (AMD EPYC, Intel Xeon).", "r²SCAN relaxation, 128 runs (165 atoms): 123 to 1,053 s each on 16 vCPUs (AMD EPYC, Intel Xeon).", "HSE06 single point, 4 runs (165 atoms): 531 to 640 s each on 16 vCPUs (AMD EPYC, Intel Xeon)."]}